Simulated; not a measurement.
{"formula": "P2Se5", "space_group": "P2_1/c", "property": "the gap and the moments in HISS, a hybrid with two range separations", "method": {"name": "a middle-range hybrid, starting from the crystal as relaxed in r²SCAN+rVV10", "program": "dft", "run_in": "HISS", "in_general": "HISS has exact exchange only at middle range (Lucero et al., 2012). Spin–orbit coupling and zero-point motion are left out. Allowing for those, in our tests it usually beat HSE06 in main-group semiconductors above 1.5 eV (tetrahedral ones mostly within 0.3), copper and silver halides, and wide-gap ionic crystals, though there it stays too narrow. Narrower gaps were too wide, and transition-metal oxides' by up to 3 eV. The DFT code gives the levels and the moments, and our own scripts find the band edges among them.", "caveats": ["The authors of HISS fitted its three parameters partly to the band gaps of a small set of solids, and this crystal may have been among them."]}, "notes": ["The DFT code calculated the crystal as relaxed in r²SCAN+rVV10, with no atom moved, in HISS, which has exact exchange only at middle range, on PBE: at most 36%, where two electrons are 0.8 Å apart, and none where they meet or are far apart."], "structure": {"cell": {"a": 6.954, "b": 20.427, "c": 5.768, "beta": 113.88}, "sites": [["P", "4e", 0.2228, 0.0475, 0.2989], ["P", "4e", 0.2289, 0.1661, 0.7131], ["Se", "4e", 0.0563, 0.692, 0.1417], ["Se", "4e", 0.0667, 0.6058, 0.432], ["Se", "4e", 0.2303, 0.055, 0.693], ["Se", "4e", 0.4906, 0.6916, 0.872], ["Se", "4e", 0.4885, 0.6053, 0.157]], "relaxed_in": "r²SCAN+rVV10", "starting_structure": "a measured one from the Crystallography Open Database"}, "values": {"band_gap_by_HISS_in_eV": 2.35, "excess_of_the_least_direct_gap_over_the_band_gap_by_HISS_in_eV": 0}, "notes_on_the_results": {"notes": ["Band gap (HISS): 2.35 eV, direct, at a point near k = (0, 0, 0.45). r²SCAN+rVV10's own gap is 1.34 eV, and its least direct gap is 1.35 eV. Here k is in the reciprocal axes of the conventional cell."]}, "run_times": {"this_calculation": ["HISS single point with band energies (28 atoms, 12 k-points, bands at 11 k-points): 6.0 min on 32 vCPUs (AMD EPYC)."]}}